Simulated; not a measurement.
{"material": "amorphous Nb₀.₉Nd₀.₁O₂.₄ on 4H-SiC", "family": "amorphous insulators on GaN and silicon carbide", "design": {"channel": "4H-SiC", "host": "Nb", "guest": "Nd", "share": 0.1, "nitrogen": 0}, "what": "one cell of amorphous Nb₀.₉Nd₀.₁O₂.₄", "formula": "Nb27Nd3O72", "method": "Quenched from the melt with the learned potential PET-MAD, which also gave the vibrations, and relaxed with its cell in r²SCAN (our DFT code). The gap with vibrations is from one snapshot, so its difference from the gap at rest is noisy. A gap is at Γ. It passes over one filled level for every 20 anions, and up to as many empty ones that are spread over fewer than ten atoms. The number of empty levels that are passed over is 0 in r²SCAN, 0 in HSE06, and in dielectric-dependent PBE0 0 at rest and 2 in the snapshot. So those four gaps may not all end on the same level. With no empty level passed over in each, and the same filled ones, the gaps would be 3.59, 4.61, 5.31 and 4.83 eV. Our DFT code is version 0.2.0, and VASP is version 6.6.1, in our patched build r10. PET-MAD gives forces in two ways, as the gradient of its energy and by a quicker direct prediction, which needn't agree with it. This cell was quenched with the gradient, and the glasses in the method's own check against measurements with the direct forces. The optical permittivity is from r²SCAN in VASP.", "check_against_measurements": {"summary": "Barriers for holes were compared with 18 photoemission values from three groups, mostly of simple oxides on GaN. A change of insulator within one group's values was 0.63 eV off, against 1.03 eV for predicting no change, but among the metal oxides alone it was hardly better than predicting no change. Barriers for electrons failed the same check (1.6 eV off, no better than no change), and oxynitrides, the interface's own dipole and the other properties are unchecked.", "properties": {"barrier for holes": {"bar": "missed, with an error in a change of 0.63 eV, where 0.5 was allowed and predicting no change gives 1.03", "least_change_taken_as_resolved": "0.65 eV"}}, "failed": {"barrier for electrons": "an error in a change of 1.63 eV, against a bar of 0.50 and 1.60 for predicting no change"}}, "known_limit": "Against 12 measured cases on GaN and SiC, ten of this method's conduction edges were within about 0.8 eV, as often high as low. MgO's was about 3 eV too low, and that of an oxide of Al and Ti 1.5 eV too high. So a change in the barrier for electrons between insulators was no better than predicting none. Where our DFT code holds a lanthanide's 4f shell in the core, it uses pslibrary's PAW files with an added f projector. That projector was set by agreement with VASP, so a repeat in VASP isn't wholly independent.", "caveats": ["The learned potential treated Nd as La. DFT has Nd with its 4f shell in the core, so the edges leave out any 4f levels.", "By our own rule, a cell is partly crystallised if its cations' strongest Bragg peak is over half a perfect crystal's. Glassy ones have 0.15 to 0.4 of it, and some lie between.", "The hybrid's gaps of these glasses can miss those of real films by about 2 eV either way. Silica's is 9.9 eV against a measured 8.9 (Afanas'ev and Stesmans, 2000), and MgO's barriers on GaN are 2.3 eV for holes and 0.1 for electrons, against a measured 1.2 and 2.8 (Supardan and colleagues, 2019)."], "quench_ps": 13.8, "partly_crystallised": false, "density_g_cm3": 4.156, "optical_permittivity_zz": 4.115, "gap_ev": {"r2scan": 3.586, "hse06": 4.606, "dielectric_dependent_pbe0": 5.306, "dielectric_dependent_pbe0_with_vibrations": 5.093}, "cations": {"Nb": {"anions_around": 5.37, "median_bond_angstrom": 1.954}, "Nd": {"anions_around": 7.0, "median_bond_angstrom": 2.411}}, "largest_force_left_ev_angstrom": 0.046, "structure_from_learned_potential": {"lattice_angstrom": [[11.9, 0.0, 0.0], [0.0, 11.9, 0.0], [0.0, 0.0, 11.9]], "sites_fractional": [["O", 0.8847, 0.279, 0.151], ["Nb", 0.1755, 0.1776, 0.405], ["Nb", 0.3247, 0.3829, 0.936], ["O", 0.8745, 0.5267, 0.7694], ["Nb", 0.3726, 0.529, 0.2632], ["O", 0.066, 0.8301, 0.3087], ["O", 0.7964, 0.7396, 0.7594], ["Nb", 0.1063, 0.4012, 0.1768], ["O", 0.0773, 0.8573, 0.531], ["O", 0.7527, 0.9057, 0.6033], ["Nb", 0.142, 0.4807, 0.4693], ["O", 0.7962, 0.4126, 0.565], ["O", 0.1178, 0.6442, 0.4683], ["O", 0.388, 0.234, 0.622], ["O", 0.3233, 0.7585, 0.502], ["Nb", 0.7685, 0.7731, 0.3246], ["O", 0.1563, 0.6734, 0.7011], ["O", 0.6137, 0.814, 0.7939], ["Nb", 0.3697, 0.3828, 0.6564], ["O", 0.4471, 0.8746, 0.3332], ["O", 0.4186, 0.4163, 0.8049], ["Nb", 0.9245, 0.1606, 0.2666], ["O", 0.468, 0.083, 0.4016], ["O", 0.6738, 0.6825, 0.2185], ["O", 0.4697, 0.431, 0.5558], ["O", 0.7984, 0.0824, 0.2457], ["O", 0.016, 0.0831, 0.3782], ["O", 0.4403, 0.6168, 0.1372], ["O", 0.8316, 0.3797, 0.9418], ["O", 0.3633, 0.7002, 0.777], ["Nb", 0.7684, 0.7668, 0.9093], ["O", 0.2788, 0.5124, 0.3909], ["Nd", 0.9293, 0.0003, 0.5811], ["O", 0.6473, 0.7803, 0.4311], ["O", 0.8719, 0.2704, 0.3779], ["O", 0.1841, 0.1062, 0.5384], ["O", 0.8697, 0.859, 0.4208], ["Nd", 0.2755, 0.0907, 0.7168], ["O", 0.0105, 0.937, 0.7468], ["Nb", 0.946, 0.5168, 0.9226], ["O", 0.2819, 0.5352, 0.9367], ["O", 0.4483, 0.9888, 0.7379], ["O", 0.8566, 0.6434, 0.9671], ["O", 0.2489, 0.4765, 0.172], ["O", 0.9921, 0.4793, 0.5524], ["Nd", 0.4923, 0.2724, 0.4287], ["Nb", 0.1073, 0.9651, 0.237], ["O", 0.0075, 0.4642, 0.0691], ["O", 0.5176, 0.795, 0.6057], ["Nb", 0.4551, 0.0372, 0.2552], ["Nb", 0.9937, 0.7434, 0.4302], ["O", 0.462, 0.6358, 0.3605], ["Nb", 0.2008, 0.784, 0.5993], ["O", 0.8803, 0.8789, 0.9256], ["O", 0.679, 0.8728, 0.0104], ["Nb", 0.4732, 0.7691, 0.4371], ["O", 0.0738, 0.4728, 0.3116], ["O", 0.0281, 0.3799, 0.8344], ["Nb", 0.9225, 0.3228, 0.515], ["O", 0.0022, 0.0518, 0.1622], ["O", 0.6361, 0.2845, 0.2836], ["O", 0.7096, 0.6268, 0.5946], ["O", 0.2276, 0.0508, 0.3006], ["O", 0.1667, 0.9026, 0.1108], ["Nb", 0.7305, 0.9756, 0.1137], ["Nb", 0.8511, 0.555, 0.622], ["O", 0.2648, 0.8863, 0.6907], ["O", 0.9232, 0.688, 0.5657], ["Nb", 0.8217, 0.2469, 0.0167], ["O", 0.184, 0.3207, 0.0172], ["Nb", 0.4567, 0.8429, 0.773], ["Nb", 0.9435, 0.0204, 0.8564], ["O", 0.2998, 0.2624, 0.392], ["Nb", 0.5954, 0.6096, 0.1044], ["Nb", 0.0973, 0.2582, 0.8877], ["Nb", 0.2263, 0.6603, 0.8502], ["O", 0.8814, 0.6636, 0.3386], ["O", 0.2293, 0.443, 0.601], ["O", 0.0713, 0.5963, 0.8867], ["O", 0.3731, 0.9683, 0.1318], ["Nb", 0.2956, 0.9199, 0.0049], ["O", 0.6384, 0.6616, 0.9673], ["O", 0.2632, 0.0394, 0.9227], ["Nb", 0.6805, 0.7805, 0.64], ["O", 0.0877, 0.3152, 0.4663], ["O", 0.4601, 0.4073, 0.2701], ["O", 0.598, 0.0035, 0.1954], ["O", 0.4562, 0.1854, 0.198], ["Nb", 0.5648, 0.3056, 0.1534], ["O", 0.0909, 0.257, 0.2419], ["O", 0.6606, 0.2385, 0.0479], ["O", 0.2141, 0.7834, 0.9373], ["O", 0.9655, 0.1805, 0.9542], ["O", 0.4243, 0.8579, 0.9282], ["O", 0.2547, 0.279, 0.8213], ["O", 0.8396, 0.0711, 0.7668], ["O", 0.0881, 0.1293, 0.7948], ["O", 0.807, 0.8649, 0.2005], ["O", 0.4319, 0.3462, 0.0354], ["O", 0.6252, 0.4587, 0.1132], ["O", 0.9251, 0.2007, 0.6003], ["O", 0.7974, 0.0736, 0.0098]]}, "structure_after_r2scan": {"lattice_angstrom": [[11.76, -0.519, -0.071], [-0.519, 11.808, 0.148], [-0.071, 0.148, 11.803]], "sites_fractional": [["O", 0.9413, 0.2846, 0.139], ["Nb", 0.1754, 0.175, 0.416], ["Nb", 0.3242, 0.3925, 0.9433], ["O", 0.866, 0.513, 0.7615], ["Nb", 0.3682, 0.5254, 0.2659], ["O", 0.0968, 0.8134, 0.2815], ["O", 0.8075, 0.738, 0.7597], ["Nb", 0.0857, 0.4019, 0.1785], ["O", 0.0843, 0.8525, 0.5121], ["O", 0.7731, 0.897, 0.593], ["Nb", 0.1395, 0.4769, 0.4845], ["O", 0.779, 0.3944, 0.5449], ["O", 0.1162, 0.6413, 0.4644], ["O", 0.398, 0.2447, 0.6394], ["O", 0.3297, 0.763, 0.5013], ["Nb", 0.7681, 0.7856, 0.3271], ["O", 0.1534, 0.6697, 0.6934], ["O", 0.635, 0.821, 0.7968], ["Nb", 0.3706, 0.3928, 0.6721], ["O", 0.4701, 0.8895, 0.3456], ["O", 0.4277, 0.4364, 0.816], ["Nb", 0.9483, 0.1599, 0.2613], ["O", 0.4649, 0.1002, 0.4063], ["O", 0.6744, 0.6948, 0.2151], ["O", 0.4681, 0.4515, 0.5669], ["O", 0.8107, 0.1134, 0.1742], ["O", 0.006, 0.0972, 0.4003], ["O", 0.4372, 0.6121, 0.1338], ["O", 0.8358, 0.3625, 0.9502], ["O", 0.3608, 0.7181, 0.7699], ["Nb", 0.7679, 0.7609, 0.9081], ["O", 0.269, 0.508, 0.3929], ["Nd", 0.9546, 0.9948, 0.5753], ["O", 0.6568, 0.7658, 0.4444], ["O", 0.8686, 0.2575, 0.36], ["O", 0.1712, 0.1045, 0.5558], ["O", 0.8933, 0.8608, 0.4129], ["Nd", 0.2859, 0.0935, 0.7258], ["O", 0.0318, 0.9158, 0.7445], ["Nb", 0.9319, 0.5101, 0.9193], ["O", 0.2767, 0.5411, 0.9329], ["O", 0.457, 0.9874, 0.7378], ["O", 0.8471, 0.63, 0.9631], ["O", 0.241, 0.4697, 0.1739], ["O", 0.9838, 0.4664, 0.5534], ["Nd", 0.4968, 0.2932, 0.4527], ["Nb", 0.1436, 0.9479, 0.2066], ["O", 0.011, 0.4829, 0.0647], ["O", 0.5289, 0.7959, 0.6118], ["Nb", 0.4245, 0.0469, 0.2697], ["Nb", 0.9997, 0.7361, 0.41], ["O", 0.4556, 0.6442, 0.3569], ["Nb", 0.2037, 0.7868, 0.592], ["O", 0.8845, 0.8753, 0.9418], ["O", 0.6794, 0.8566, 0.0235], ["Nb", 0.4806, 0.7726, 0.4429], ["O", 0.0547, 0.4656, 0.3101], ["O", 0.0261, 0.3743, 0.8348], ["Nb", 0.9108, 0.3115, 0.5031], ["O", 0.0181, 0.0308, 0.1959], ["O", 0.6245, 0.2859, 0.3029], ["O", 0.6983, 0.6096, 0.6087], ["O", 0.2401, 0.0554, 0.3111], ["O", 0.1395, 0.9307, 0.0507], ["Nb", 0.6933, 0.9873, 0.1036], ["Nb", 0.835, 0.5368, 0.6111], ["O", 0.2547, 0.9033, 0.6754], ["O", 0.9091, 0.667, 0.5358], ["Nb", 0.8219, 0.2241, 0.0292], ["O", 0.1779, 0.3164, 0.0188], ["Nb", 0.4754, 0.8456, 0.7815], ["Nb", 0.9666, 0.9984, 0.8488], ["O", 0.3041, 0.2687, 0.4194], ["Nb", 0.5935, 0.6154, 0.1034], ["Nb", 0.0918, 0.2554, 0.8911], ["Nb", 0.2168, 0.6611, 0.8459], ["O", 0.8833, 0.6807, 0.3064], ["O", 0.2293, 0.4512, 0.6161], ["O", 0.0632, 0.6017, 0.8782], ["O", 0.3206, 0.9367, 0.1635], ["Nb", 0.3042, 0.9192, 0.0011], ["O", 0.6304, 0.6527, 0.9559], ["O", 0.3104, 0.0492, 0.9235], ["Nb", 0.6918, 0.7727, 0.6392], ["O", 0.0866, 0.3136, 0.4728], ["O", 0.4552, 0.4087, 0.2847], ["O", 0.5548, 0.012, 0.1659], ["O", 0.4373, 0.1851, 0.192], ["Nb", 0.5617, 0.3123, 0.1668], ["O", 0.1031, 0.2468, 0.2595], ["O", 0.666, 0.255, 0.0744], ["O", 0.2194, 0.7869, 0.9315], ["O", 0.9597, 0.161, 0.9536], ["O", 0.4378, 0.8619, 0.9391], ["O", 0.2566, 0.2916, 0.8223], ["O", 0.8628, 0.0424, 0.7556], ["O", 0.1041, 0.1181, 0.8077], ["O", 0.7605, 0.9102, 0.2342], ["O", 0.4318, 0.3602, 0.0452], ["O", 0.6279, 0.4697, 0.1312], ["O", 0.9083, 0.1918, 0.5934], ["O", 0.7405, 0.0845, 0.976]]}, "run_times": ["r²SCAN and HSE06 on the channel's crystal in our DFT code (8 atoms): 8 s on 16 vCPUs (Intel Xeon).", "melt and quench of the insulator on the channel with PET-MAD, 10 runs (275 atoms): 1,355 to 1,868 s each on 16 vCPUs (AMD EPYC).", "r²SCAN relaxation of the stack in our DFT code, 10 runs (371 atoms): 282 to 1,020 s each on 16 vCPUs (AMD EPYC, Intel Xeon).", "melt, quench and vibrations of the glass with PET-MAD, on its energy's gradient, 6 runs (102 atoms): 2,807 to 4,243 s each on 4 vCPUs (AMD EPYC).", "r²SCAN relaxation of the glass in our DFT code, 6 runs (102 atoms): 261 to 881 s each on 16 vCPUs (AMD EPYC, Intel Xeon).", "levels of the glass in our DFT code, once with HSE06 and twice with dielectric-dependent PBE0, 6 runs (102 atoms): 268 to 531 s each on 16 vCPUs (AMD EPYC)."]}